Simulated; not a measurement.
{"formula": "K2CdZnAs2", "space_group": "Ibam", "property": "effective masses", "method": {"name": "r²SCAN+rVV10 without spin–orbit coupling or phonons, as the bare bands' conductivity masses, averaged over each edge's carriers at 300 K", "program": "The DFT code and BoltzTraP2 26.3.1", "known_error": "In our tests against HSE06 with spin–orbit coupling, r²SCAN's mean masses were 8% off for the electrons of 12 semiconductors and 13% off for the holes of nine, which were mostly too light."}, "notes": ["A carrier's mass is the harmonic mean over directions.", "The distance to the next band is the least at one k-point, among the states within 0.1 eV of the edge.", "Coordinates of k are in the reciprocal axes of the conventional cell."], "caution": "The crystal's structure or ground state is in some doubt; see the notes after the results.", "structure": {"cell": {"a": 6.263, "b": 15.532, "c": 6.245}, "sites": [["K", "8j", 0.2435, 0.1747, 0], ["Cd", "4a", 0, 0, 0.25], ["Zn", "4b", 0.5, 0, 0.25], ["As", "8j", 0.2287, 0.4011, 0]], "relaxed_in": "r²SCAN+rVV10", "starting_structure": "a calculated one from the Alexandria database"}, "values": {"electron_mass_mₑ": 0.24, "electron_masses_by_direction_mₑ": {"along c": 0.16, "along a": 0.16, "along b": 3.0}, "electron_density_of_states_mass_mₑ": 0.41, "effective_density_of_conduction_states_at_300_K_per_cm3": 6.5e+18, "conduction_bottom_at": "Γ", "distance_to_the_next_conduction_band_eV": 0.16, "hole_mass_mₑ": 0.59, "hole_masses_by_direction_mₑ": {"along a": 0.38, "along c": 0.4, "along b": 30}, "hole_density_of_states_mass_mₑ": 1.6, "effective_density_of_valence_states_at_300_K_per_cm3": 5e+19, "valence_top_at": "zone-boundary point k = (0, 1, 0)", "distance_to_the_next_valence_band_eV": 0.0}, "ground_state": {"method": "r²SCAN+rVV10", "program": "dft", "energy_above_hull_meV_per_atom": 23, "magnetic_order": "none"}, "notes_on_the_results": {"notes": ["The remaining notes are on the crystal's structure and ground state.", "At its size, the gap in r²SCAN+rVV10 is typically 20 to 40% too narrow, by our tests, and can be under half the real one."]}, "run_times": {"this_property": ["r²SCAN+rVV10 single point with band energies, 6 runs (12 atoms, 75 k-points): from 12 s (bands at 40 k-points) to 32 s (bands at 320 k-points) on 16 vCPUs (Intel Xeon), summing to 2.1 min.", "BoltzTraP2, band interpolation and Boltzmann transport (12 atoms, 4 bands, 672 irreducible k-points): 19 s on 4 vCPUs (AMD EPYC).", "Together these used 35 vCPU-minutes."]}}